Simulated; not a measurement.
{"formula": "CrI2Cl", "space_group": "C2/m", "property": "refractive index and optical absorption", "method": {"name": "r²SCAN+U+rVV10 by independent particles, moved to HSE06's gap, without excitons, local fields, phonons or spin–orbit coupling", "program": "dft", "known_error": "We have no test on magnets, and in our tests on 54 other crystals with direct gaps over 1.2 eV, it missed the refractive index measured below the gap by 3% on average."}, "notes": ["In a magnet one shift for all transitions is crude, and those within an ion's own shell, which colour many such crystals, are missing. Local fields would lower the index and the absorption most for light polarised perpendicular to its layers. In our tests on four layered semiconductors, that index less the one within the layers was 0.2 to 0.6 too high, so a large birefringence may be half the real one, and a small one many times too small or of the wrong sign. If p, d or f levels of I form a band edge, spin–orbit coupling mixes them, which can brighten a weak or forbidden transition, though not one that parity forbids, and can shrink the spread between polarisations.", "Spin–orbit coupling, which is left out, narrows the band gap by an estimated 0.08 eV, and may move the onsets by as much.", "The onsets share the error of HSE06's gap. In our tests on 44 magnetic insulators of 3d metals, HSE06 missed the measured gap, mostly an edge of absorption, by 0.7 eV on average, and was usually too wide.", "Coordinates of k are in the reciprocal axes of the conventional cell.", "The remaining notes are on the crystal's structure and ground state.", "In our tests on five chlorides and bromides, the gap in r²SCAN with a U was up to 1.5 eV too narrow.", "r²SCAN+U+rVV10 can choose the wrong magnetic order, or give one to a crystal that really has none."], "caution": "Some of these results are doubtful; see the notes after them.", "structure": {"cell": {"a": 6.819, "b": 11.196, "c": 6.928, "beta": 107.95}, "sites": [["Cr", "4g", 0, 0.157, 0], ["I", "8j", 0.2471, 0.3258, 0.2375], ["Cl", "4i", 0.1933, 0, 0.2036]], "relaxed_in": "r²SCAN+U+rVV10 (U = 1 eV on Cr)", "starting_structure": "a calculated one from the Open Quantum Materials Database"}, "values": {"refractive_index_at_long_wavelengths": 2.34, "electronic_permittivity": 5.48, "refractive_index_at_589_nm": 2.73, "refractive_index_at_589_nm_by_polarisation": {"at 43° from c": 2.45, "along b": 2.66, "at 26° from a": 3.04}, "birefringence_at_long_wavelengths": 0.303, "birefringence_at_589_nm": 0.588, "abbe_number": null, "onset_of_direct_absorption_at_1_per_μm_eV": 2.21, "onset_above_band_gap_eV": 0.45, "onset_of_direct_absorption_at_10_per_μm_eV": 2.48, "direct_absorption_at_589_nm_per_μm": 0.25, "efficiency_of_an_ideal_solar_cell_0.5_μm_thick_by_direct_absorption_percent": 14.8}, "ground_state": {"method": "r²SCAN+U+rVV10", "program": "dft", "energy_above_hull_meV_per_atom": 21, "magnetic_order": "ferromagnetic", "kind_of_order_is_decided_in_this_method": false}, "notes_on_the_results": {"notes": ["Every transition is moved up by 0.73 eV, which makes the least direct gap 1.90 eV, as in HSE06. The band gap in HSE06 is 1.77 eV, and without phonons nothing is absorbed between the two.", "The transition across r²SCAN+U+rVV10's least direct gap, at a point near k = (0.26, 1, −0.3), is forbidden or nearly so: its Kane energy 2|p|²/m is under 0.01 eV. The first transition at that point whose mean Kane energy is 1 eV or more lies 2.33 eV higher.", "Direct absorption that is under 1 per μm, but can still matter in a thick piece, begins at the least direct gap of 1.90 eV.", "Some polarisation reaches 1 per μm at 2.18 eV, and at 2.32 eV all of them do, a spread of 0.14 eV. The first polarisation lies along b and the last at 52° from c, 90° apart.", "Up to 9 eV, the mean ε₂, smoothed by 0.1 eV, has peaks of 6.6 at 2.9 eV and 4.7 at 4.4 eV.", "Light of 589 nm lies above the direct gap, so the index there is the real part of a complex one, which we haven't tested and which can change fast with the wavelength. The mean index rises by 0.5007 from 656 to 486 nm, for an Abbe number of 3.5, which doesn't count, since the crystal absorbs at or near those wavelengths.", "Sunlight (AM1.5G) offers 20.6 mA/cm² above the band gap of 1.77 eV, of which a film 500 nm thick on a mirror, with no reflection at its front, absorbs 11.1 by direct transitions. With only the radiative loss of a perfect absorber with that gap, a film's efficiency would be 14.8%.", "The remaining notes are on the crystal's structure and ground state.", "The magnetic order is undecided, since the lowest states are too close to rank with confidence.", "The gap depends on the order: in r²SCAN+U+rVV10 and on the same k-points, another state, with opposed spins and no net moment, has a gap that is 0.23 eV wider."]}, "run_times": {"this_property": ["HSE06 single point with band energies (8 atoms, 30 k-points, bands at 7 k-points, spin-polarised): 34 s on 16 vCPUs (Intel Xeon).", "r²SCAN+U+rVV10 single point with independent-particle optics (8 atoms, 192 k-points, 48-point k-mesh for the optics, 113 bands, k·p interpolation between the k-points, spin-polarised): 74 s on 16 vCPUs (Intel Xeon).", "r²SCAN+U+rVV10 single point with independent-particle optics (8 atoms, 192 k-points, 1 k-point for the optics, 24 empty bands, spin-polarised): 42 s on 16 vCPUs (Intel Xeon).", "Together these used 40 vCPU-minutes."]}}